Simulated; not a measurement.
{"formula": "Y2Au2Ga3", "space_group": "C2/m", "property": "Bader charges", "method": {"name": "r²SCAN, with Bader's analysis of the density", "program": "our DFT code", "known_error": "In our tests on over 100 crystals, our DFT code's and VASP's mean charges of an element differed by 0.01 e in the median, and by about 0.3 e at most, in perchlorates, where our DFT code's match a calculation with all the electrons."}, "notes": ["Sites are numbered by element in the order of the structure's list, and are given only where an element's atoms differ by 0.05 e or more.", "A Bader charge is not an oxidation state: in a salt it's usually smaller, and in an alloy it also counts how the atoms share the space.", "Our own script averages the atoms' charges, and gives any maximum of the density on a bond between two like atoms of a non-metal or metalloid to those atoms.", "Electrons between the atoms, as in an electride, count as an atom's unless the density has a maximum there.", "The values leave out spin–orbit coupling."], "structure": {"cell": {"a": 10.517, "b": 4.342, "c": 6.64, "beta": 113.4}, "sites": [["Y", "4i", 0.3522, 0, 0.223], ["Au", "4i", 0.345, 0, 0.7546], ["Ga", "2a", 0, 0, 0], ["Ga", "4i", 0.0949, 0, 0.4268]], "relaxed_in": "r²SCAN", "starting_structure": "a calculated one from the Alexandria database"}, "values": {"mean_charges_e": {"Y": 1.7, "Au": -1.43, "Ga": -0.18}, "charges_of_unlike_sites_e": {"Ga1": -0.24, "Ga2": -0.14}, "mean_basin_volumes_Å3": {"Y": 15.9, "Au": 26.4, "Ga": 18.2}}, "ground_state": {"method": "r²SCAN", "program": "our DFT code", "energy_above_hull_meV_per_atom": 69, "magnetic_order": "none"}, "run_times": {"this_property": ["Our DFT code, r²SCAN single point with Bader charges (7 atoms, 672 k-points): 12 s on 16 vCPUs (Intel Xeon)."]}}